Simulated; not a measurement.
{"formula": "Sc2MnFe5B2", "space_group": "P4/mbm", "property": "electric field gradients and quadrupole couplings", "method": {"name": "r²SCAN", "program": "dft", "known_error": "In our tests on 74 crystals, none a known magnet or with a U, 83 quadrupole couplings lay typically 10% from the measured ones, but small ones can be far off, and in four salts with nearly degenerate d orbitals Fe's Mössbauer splittings were mostly 1.6 to 3 times too large."}, "notes": ["The gradients are for atoms at rest. Vzz is the tensor's principal value of largest size. A coupling is the size of eQVzz/h, for the isotope's tabulated quadrupole moment Q (Stone, IAEA, INDC(NDS)-0833, 2021). A site's number counts its element's sites in the structure's order.", "The gradients are those of the magnetic state, whose order, uneven filling of the orbitals or slight distortion can give a site a gradient or an asymmetry that the structure's symmetry forbids. Where it makes a site's atoms differ, the largest is given. An NQR line leaves out the hyperfine field of that order, which would split it.", "The remaining notes are on the crystal's structure and ground state.", "r²SCAN puts the magnetic metals Cr, Fe and Co too low in energy beside many of their compounds, so one that has been made can seem unstable, most of all where that element is among its competing phases.", "r²SCAN can give a metal moments that are too large, or that the real one lacks, and can choose the wrong order."], "caution": "Some of these results are doubtful; see the notes after them.", "structure": {"cell": {"a": 8.765, "c": 3.115}, "sites": [["Sc", "4g", 0.1716, 0.6716, 0], ["Mn", "2a", 0, 0, 0], ["Fe", "2c", 0, 0.5, 0.5], ["Fe", "8j", 0.0682, 0.2176, 0.5], ["B", "4g", 0.377, 0.877, 0]], "relaxed_in": "r²SCAN", "starting_structure": "a calculated one from the Alexandria database"}, "values": {"sites": {"Sc": {"Vzz_1e21_V_per_m2": -1.29, "asymmetry": 0.31, "isotope": "45Sc", "quadrupole_coupling_size_MHz": 6.87, "highest_NQR_line_MHz": 1.46}, "Mn": {"Vzz_1e21_V_per_m2": -2.1, "asymmetry": 0.0, "isotope": "55Mn", "quadrupole_coupling_size_MHz": 16.8, "highest_NQR_line_MHz": 5.04}, "Fe1": {"Vzz_1e21_V_per_m2": 1.9, "asymmetry": 0.6}, "Fe2": {"Vzz_1e21_V_per_m2": -5.73, "asymmetry": 0.53}, "B": {"Vzz_1e21_V_per_m2": -0.29, "asymmetry": 0.43, "Vzz_axis": "along c", "isotope": "11B", "quadrupole_coupling_size_MHz": 0.282, "highest_NQR_line_MHz": 0.145}}}, "ground_state": {"method": "r²SCAN", "program": "dft", "energy_above_hull_meV_per_atom": 165, "magnetic_order": "ferromagnetic"}, "notes_on_the_results": {"notes": ["By Löwdin's projections, B's p orbital along the axis of Vzz holds 0.99 electrons, and the two across it 0.99 each on average. These counts move charge from anions to cations, so they compare only between sites with like neighbours, and to about 0.03 electron. In our tests an imbalance of under 0.2 electron followed the gradient poorly.", "At Sc, Mn, Fe1 and Fe2, a coarser mesh of k-points may change the gradient by up to a quarter, or by 0.04 × 10²¹ V/m² where it is small."]}, "run_times": {"this_property": ["r²SCAN single point with electric field gradients, 2 runs (20 atoms, spin-polarised): 82 s (352 k-points) and 2.6 min (792 k-points) on 16 vCPUs (Intel Xeon).", "r²SCAN single point (20 atoms, 352 k-points, spin-polarised): 71 s on 16 vCPUs (Intel Xeon).", "Together these used 83 vCPU-minutes."]}}